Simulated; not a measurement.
{"formula": "Mn3B4", "space_group": "Immm", "property": "pair of antisites", "of": {"defect": "B and Mn on each other's sites", "charge": 0}, "method": {"name": "r²SCAN supercell, relaxed in a fixed cell", "program": "dft", "known_error": "It wasn't checked against measurement; in our tests larger cells changed it by up to 0.52 eV, and may change it by more where the two atoms aren't neighbours or leave their sites."}, "notes": ["Two nearby atoms of unlike elements, from among B and Mn, were exchanged in a ferromagnetic supercell of 91 atoms that repeats every 9.9 Å, and all atoms were relaxed in the fixed cell.", "An element's sites are numbered in the order in which the structure lists them.", "The remaining notes are on the crystal's structure and ground state.", "r²SCAN can give a metal moments that are too large, or that the real one lacks, and can choose the wrong order."], "structure": {"cell": {"a": 2.943, "b": 3.004, "c": 12.876}, "sites": [["Mn", "2a", 0, 0, 0], ["Mn", "4j", 0.5, 0, 0.1874], ["B", "4i", 0, 0, 0.4334], ["B", "4j", 0.5, 0, 0.3585]], "relaxed_in": "r²SCAN", "starting_structure": "a calculated one from the Materials Project"}, "values": {"energy_to_exchange_two_nearby_atoms_eV": 5.63}, "ground_state": {"method": "r²SCAN", "program": "dft", "energy_above_hull_meV_per_atom": 20, "magnetic_order": "ferromagnetic"}, "notes_on_the_results": {"notes": ["The cheapest pair that stays exchanged is B1–Mn2 (3.60 Å), whose exchange takes 5.63 eV.", "The mean distance to the atoms that were nearest to each site goes from 1.74 to 2.23 Å with Mn on B1's site (3 B) and from 2.18 to 2.18 Å with B on Mn2's site (7 B, which end at 1.69 to 2.89 Å). Those atoms are each site's nearest before the swap, and needn't be so afterwards. The distances that shorten by 0.4 Å or more, to under 3.6 Å, are 2 B–Mn from 2.65 to 2.16 Å, 2 B–Mn from 3.06 to 2.23 Å, 1 B–B from 2.16 to 1.69 Å, 1 Mn–Mn from 3.60 to 2.81 Å, 1 B–Mn from 3.00 to 2.38 Å, 2 B–Mn from 3.49 to 2.39 Å and 9 more, which may include new bonds. In all, 2 B and 1 Mn move by 0.7 to 1.4 Å.", "The exchanged atoms' moments: Mn +2.2 μB, against +2.3 on its own site. Each is counted in a sphere whose size follows the atom's shortest bond, so part of a change can come from that. It changes the crystal's net moment by −1.03 μB.", "A learned potential (PET-OMat) gave DFT its first guesses, and found no other low minimum by pushing the atoms around this pair, leaving aside any in which it goes back. Also relaxed: B1–Mn2 (3.65 Å), 0.50 eV higher; B2–Mn2 (2.20 Å), 0.63 eV higher. Part of that comparison is only on the relaxation's coarser k-points. B1–Mn2 (2.16 Å), B2–Mn2 (2.18 Å), B1–Mn1 (2.27 Å) and B2–Mn1 (2.36 Å) don't count, since on relaxing one of the two atoms goes back to its own site. But the exchange of B1–Mn2 (2.16 Å) then leaves another defect, with an atom of B 1.7 Å from the nearest B site. That takes only about 3.9 eV, on the relaxation's k-points and with no further check, so the crystal may disorder more easily than its swap suggests. Further pairs were relaxed only with that potential, which puts B2–Mn1 (3.77 Å), B2–Mn2 (3.73 Å), B2–Mn2 (3.68 Å) and 3 more higher, though it can misrank them."]}, "run_times": {"this_property": ["The learned potential PET-OMat, relaxations of a supercell with an antisite pair, 2 runs (91 atoms): 34 s (5 defect positions) and 2.6 min (8 defect positions) on 16 vCPUs.", "r²SCAN relaxation in a fixed cell, 11 runs (91 atoms, 3×3×3 k-mesh, spin-polarised): from 1.8 min (4 steps) to 11 min (16 steps) on 16 vCPUs (AMD EPYC), summing to 62 min.", "r²SCAN single point, 9 runs (91 atoms, spin-polarised): from 90 s (3×3×3 k-mesh) to 11 min (192 k-points) on 16 vCPUs (AMD EPYC), summing to 33 min.", "r²SCAN single point (7 atoms, 351 k-points, spin-polarised): 22 s on 4 vCPUs (AMD EPYC).", "r²SCAN single point (7 atoms, 2,496 k-points, spin-polarised): 42 s on 16 vCPUs (AMD EPYC).", "Together these used 26 vCPU-hours.", "Its runs, timed or not, include those on the perfect crystal."]}}